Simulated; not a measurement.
{"formula": "Y2Ag3ScS6", "space_group": "C2/m", "property": "dielectric response", "method": {"name": "r²SCAN perturbation theory, at 0 K", "program": "dft", "known_error": "In our tests against measurements, in r²SCAN, electronic permittivities over 5, in transition metals' compounds, were typically 16% too high (12 crystals)."}, "notes": ["The indices and the reflectance, at normal incidence, hold well below the gap and above the vibrations, and the polarisability is by Clausius and Mossotti's relation. A single permittivity is a mean over directions, and the single index and the reflectance follow from the mean electronic permittivity. The principal indices are listed lowest first, and the birefringence is their spread.", "Tensors have x along a and y in the plane of a and b, and a Born tensor is that of the atom at its site's listed position, with a row for each direction of the field. An element's sites are numbered in the structure's order.", "The listed frequencies are harmonic, at Γ and transverse, with each degenerate set given once, and a negative one is imaginary. Stability away from Γ wasn't calculated.", "The remaining notes are on the crystal's structure and ground state.", "r²SCAN puts Cu's and Ag's filled d levels too high, so such a compound's gap is typically 0.6 to 1.1 eV too narrow, and can close."], "caution": "Some of these results are doubtful; see the notes after them.", "structure": {"cell": {"a": 15.655, "b": 3.93, "c": 8.898, "beta": 104.52}, "sites": [["Ag", "2a", 0, 0, 0], ["Ag", "4i", 0.332, 0, 0.706], ["Y", "4i", 0.3379, 0, 0.1757], ["Sc", "2c", 0, 0, 0.5], ["S", "4i", 0.1584, 0, 0.0422], ["S", "4i", 0.1689, 0, 0.6191], ["S", "4i", 0.4871, 0, 0.6903]], "relaxed_in": "r²SCAN", "starting_structure": "a calculated one from the Alexandria database"}, "values": {"static_permittivity": null, "electronic_permittivity": 6.62, "ionic_permittivity": null, "refractive_index": 2.57, "principal_refractive_indices": [2.507, 2.508, 2.697], "birefringence": 0.19, "reflectance_below_the_gap": 0.194, "electronic_polarisability_Å3_per_formula_unit": 41.2, "static_permittivity_tensor": null, "electronic_permittivity_tensor": [[7.04, 0, 0.42], [0, 6.29, 0], [0.42, 0, 6.52]], "born_charges_e": [{"site": "Ag1", "mean": 0.98, "tensor": [[0.86, 0, -0.06], [0, 0.77, 0], [0.06, 0, 1.33]]}, {"site": "Ag2", "mean": 1.11, "tensor": [[1.0, 0, -0.05], [0, 0.94, 0], [-0.03, 0, 1.38]]}, {"site": "Y", "mean": 3.83, "tensor": [[3.57, 0, 0.79], [0, 4.13, 0], [0.68, 0, 3.79]]}, {"site": "Sc", "mean": 3.97, "tensor": [[3.58, 0, 0.66], [0, 4.48, 0], [1.18, 0, 3.86]]}, {"site": "S1", "mean": -2.48, "tensor": [[-2.23, 0, -0.37], [0, -2.53, 0], [-0.27, 0, -2.66]]}, {"site": "S2", "mean": -2.44, "tensor": [[-2.43, 0, -0.49], [0, -2.42, 0], [-0.69, 0, -2.48]]}, {"site": "S3", "mean": -2.5, "tensor": [[-2.14, 0, -0.18], [0, -2.73, 0], [-0.31, 0, -2.63]]}], "infrared_active_frequencies_cm-1": [-34, -28, -9, -6, 66, 100, 125, 152, 178, 186, 203, 214, 219, 249, 275, 302, 317, 329], "permittivity_that_each_adds": null, "other_optical_frequencies_cm-1": [-9, 20, 63, 81, 109, 150, 183, 189, 217, 222, 227, 269, 305, 312, 325], "highest_polar_longitudinal_frequency_cm-1": 365}, "ground_state": {"method": "r²SCAN", "program": "dft", "energy_above_hull_meV_per_atom": 38, "magnetic_order": "none"}, "notes_on_the_results": {"notes": ["The static permittivity is too unsure to count as a result. A vibration at Γ is imaginary, at 34i cm⁻¹, so in r²SCAN the crystal would distort, unless zero-point motion or heat holds it. The ions' response holds only at a minimum. Moving the atoms along the vibration at 34i cm⁻¹ would lower the space group to Cm. From the electrons and the real vibrations alone, the static permittivity would be 16.4 along b, and from 9.15 to 18.3 in the plane of a and c, with a mean of 14.6. That leaves out a polar vibration that came out imaginary or at zero, so a real crystal's value may be far higher for a field along that vibration's dipole.", "The lowest optical vibration's kinetic energy is 62% Ag, 22% S and 14% Y, and the highest one's 86% S.", "By site, the lowest vibration's kinetic energy is 50% Ag1, 14% Y and 12% Ag2.", "The structure's symmetry forbids piezoelectricity.", "The remaining notes are on the crystal's structure and ground state.", "The crystal's relaxation moved far from the starting structure."]}, "run_times": {"this_property": ["r²SCAN DFPT Γ-point phonons, permittivity and Born charges with their ground state (12 atoms, 60 k-points, further k-points of its own for the field's response): 44 s on 16 vCPUs (AMD EPYC).", "r²SCAN DFPT Γ-point phonons with their ground state (12 atoms, 240 k-points): 49 s on 16 vCPUs (AMD EPYC).", "Together these used 25 vCPU-minutes."]}}